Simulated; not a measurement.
{"material": "amorphous Hf₀.₇B₀.₃O₁.₈₅ on GaN", "family": "amorphous insulators on GaN and silicon carbide", "design": {"channel": "GaN", "host": "Hf", "guest": "B", "share": 0.3, "nitrogen": 0}, "what": "one periodic stack of amorphous Hf₀.₇B₀.₃O₁.₈₅ and GaN(0001), with two interfaces", "formula": "Ga120Hf28B12H18N120O83", "method": "Quenched from the melt with the learned potential PET-MAD, and partly relaxed in r²SCAN with the channel's inner planes held. The barriers use this stack's line-up, HSE06 edges for the channel, and dielectric-dependent PBE0 edges for the vibrating glass. The channel is two mirrored halves, whose backs are capped with hydrogen and face each other across a gap.", "check_against_measurements": {"summary": "Barriers for holes were compared with 18 photoemission values from three groups, mostly of simple oxides on GaN. A change of insulator within one group's values was 0.63 eV off, against 1.03 eV for predicting no change, but among the metal oxides alone it was hardly better than predicting no change. Barriers for electrons failed the same check (1.6 eV off, no better than no change), and oxynitrides, the interface's own dipole and the other properties are unchecked.", "properties": {"barrier for holes": {"bar": "missed, with an error in a change of 0.63 eV, where 0.5 was allowed and predicting no change gives 1.03", "least_change_taken_as_resolved": "0.65 eV"}}, "failed": {"barrier for electrons": "an error in a change of 1.63 eV, against a bar of 0.50 and 1.60 for predicting no change"}}, "known_limit": "Against 12 measured cases on GaN and SiC, ten of this method's conduction edges were within about 0.8 eV, as often high as low. MgO's was about 3 eV too low, and that of an oxide of Al and Ti 1.5 eV too high. So a change in the barrier for electrons between insulators was no better than predicting none.", "caveats": ["By our own rule, a cell is partly crystallised if its cations' strongest Bragg peak is over half a perfect crystal's. Glassy ones have 0.15 to 0.4 of it, and some lie between.", "The hybrid's gaps of these glasses can miss those of real films by about 2 eV either way. Silica's is 9.9 eV against a measured 8.9 (Afanas'ev and Stesmans, 2000), and MgO's barriers on GaN are 2.3 eV for holes and 0.1 for electrons, against a measured 1.2 and 2.8 (Supardan and colleagues, 2019)."], "against_photoemission": "This very pair wasn't compared. In the check's HfO₂ on GaN, the barrier for holes is 0.31 eV above the median of 2 series of measurements (whose values span 1.3 eV). This design may miss by another amount.", "quench_ps": 13.8, "partly_crystallised": false, "strongest_bragg_peak_of_the_cations": 0.3, "barriers_ev": {"electrons": 2.313, "holes": 1.345}, "r2scan_gap_at_one_k_point_ev": 2.339, "largest_force_left_ev_angstrom": 0.802, "structure_from_learned_potential": {"lattice_angstrom": [[9.567, 5.524, 0.0], [-9.567, 5.524, 0.0], [0.0, 0.0, 47.555]], "sites_fractional": [["Ga", 0.9963, 0.5087, 0.5885], ["Ga", 0.1721, 0.8389, 0.5895], ["Ga", 0.9982, 0.0019, 0.5892], ["Ga", 0.1693, 0.3381, 0.5896], ["Ga", 0.3293, 0.6664, 0.5896], ["Ga", 0.3332, 0.1694, 0.5886], ["Ga", 0.5026, 0.5072, 0.5916], ["Ga", 0.6667, 0.8401, 0.5879], ["Ga", 0.5045, 0.0082, 0.5906], ["Ga", 0.6666, 0.3377, 0.5889], ["Ga", 0.8318, 0.6684, 0.5894], ["Ga", 0.8352, 0.1705, 0.5904], ["N", 0.1665, 0.6707, 0.5755], ["N", 0.3367, 0.0047, 0.5758], ["N", 0.166, 0.1699, 0.5758], ["N", 0.3363, 0.5037, 0.5763], ["N", 0.4959, 0.8364, 0.5771], ["N", 0.4991, 0.3394, 0.5772], ["N", 0.6678, 0.6709, 0.5764], ["N", 0.8346, 0.0052, 0.5756], ["N", 0.6689, 0.1711, 0.5757], ["N", 0.8302, 0.5041, 0.575], ["N", 0.0014, 0.8343, 0.5772], ["N", 0.003, 0.3418, 0.5776], ["Ga", 0.1669, 0.6673, 0.5351], ["Ga", 0.3342, 0.0005, 0.5352], ["Ga", 0.1666, 0.1671, 0.5352], ["Ga", 0.3341, 0.5003, 0.5355], ["Ga", 0.4988, 0.8339, 0.5357], ["Ga", 0.5, 0.3346, 0.5358], ["Ga", 0.6666, 0.6664, 0.5354], ["Ga", 0.8339, 0.0012, 0.5351], ["Ga", 0.6669, 0.1669, 0.5354], ["Ga", 0.8328, 0.5004, 0.5347], ["Ga", 0.0004, 0.8332, 0.5357], ["Ga", 0.0004, 0.3343, 0.5359], ["N", 0.0, 0.5, 0.5219], ["N", 0.1667, 0.8333, 0.5219], ["N", 0.0, 0.0, 0.5219], ["N", 0.1667, 0.3333, 0.5219], ["N", 0.3333, 0.6667, 0.5219], ["N", 0.3333, 0.1667, 0.5219], ["N", 0.5, 0.5, 0.5219], ["N", 0.6667, 0.8333, 0.5219], ["N", 0.5, 0.0, 0.5219], ["N", 0.6667, 0.3333, 0.5219], ["N", 0.8333, 0.6667, 0.5219], ["N", 0.8333, 0.1667, 0.5219], ["Ga", 0.0, 0.5, 0.4808], ["Ga", 0.1667, 0.8333, 0.4808], ["Ga", 0.0, 0.0, 0.4808], ["Ga", 0.1667, 0.3333, 0.4808], ["Ga", 0.3333, 0.6667, 0.4808], ["Ga", 0.3333, 0.1667, 0.4808], ["Ga", 0.5, 0.5, 0.4808], ["Ga", 0.6667, 0.8333, 0.4808], ["Ga", 0.5, 0.0, 0.4808], ["Ga", 0.6667, 0.3333, 0.4808], ["Ga", 0.8333, 0.6667, 0.4808], ["Ga", 0.8333, 0.1667, 0.4808], ["N", 0.1667, 0.6667, 0.4673], ["N", 0.3333, 1.0, 0.4673], ["N", 0.1667, 0.1667, 0.4673], ["N", 0.3333, 0.5, 0.4673], ["N", 0.5, 0.8333, 0.4673], ["N", 0.5, 0.3333, 0.4673], ["N", 0.6667, 0.6667, 0.4673], ["N", 0.8333, 1.0, 0.4673], ["N", 0.6667, 0.1667, 0.4673], ["N", 0.8333, 0.5, 0.4673], ["N", 0.0, 0.8333, 0.4673], ["N", 1.0, 0.3333, 0.4673], ["Ga", 0.1667, 0.6667, 0.4262], ["Ga", 0.3333, 1.0, 0.4262], ["Ga", 0.1667, 0.1667, 0.4262], ["Ga", 0.3333, 0.5, 0.4262], ["Ga", 0.5, 0.8333, 0.4262], ["Ga", 0.5, 0.3333, 0.4262], ["Ga", 0.6667, 0.6667, 0.4262], ["Ga", 0.8333, 1.0, 0.4262], ["Ga", 0.6667, 0.1667, 0.4262], ["Ga", 0.8333, 0.5, 0.4262], ["Ga", 0.0, 0.8333, 0.4262], ["Ga", 1.0, 0.3333, 0.4262], ["N", 0.0, 0.5, 0.4127], ["N", 0.1667, 0.8333, 0.4127], ["N", 0.0, 0.0, 0.4127], ["N", 0.1667, 0.3333, 0.4127], ["N", 0.3333, 0.6667, 0.4127], ["N", 0.3333, 0.1667, 0.4127], ["N", 0.5, 0.5, 0.4127], ["N", 0.6667, 0.8333, 0.4127], ["N", 0.5, 0.0, 0.4127], ["N", 0.6667, 0.3333, 0.4127], ["N", 0.8333, 0.6667, 0.4127], ["N", 0.8333, 0.1667, 0.4127], ["Ga", 0.0, 0.5, 0.3715], ["Ga", 0.1667, 0.8333, 0.3715], ["Ga", 0.0, 0.0, 0.3715], ["Ga", 0.1667, 0.3333, 0.3715], ["Ga", 0.3333, 0.6667, 0.3715], ["Ga", 0.3333, 0.1667, 0.3715], ["Ga", 0.5, 0.5, 0.3715], ["Ga", 0.6667, 0.8333, 0.3715], ["Ga", 0.5, 0.0, 0.3715], ["Ga", 0.6667, 0.3333, 0.3715], ["Ga", 0.8333, 0.6667, 0.3715], ["Ga", 0.8333, 0.1667, 0.3715], ["N", 0.1667, 0.6667, 0.3581], ["N", 0.3333, 1.0, 0.3581], ["N", 0.1667, 0.1667, 0.3581], ["N", 0.3333, 0.5, 0.3581], ["N", 0.5, 0.8333, 0.3581], ["N", 0.5, 0.3333, 0.3581], ["N", 0.6667, 0.6667, 0.3581], ["N", 0.8333, 1.0, 0.3581], ["N", 0.6667, 0.1667, 0.3581], ["N", 0.8333, 0.5, 0.3581], ["N", 0.0, 0.8333, 0.3581], ["N", 1.0, 0.3333, 0.3581], ["H", 0.3333, 1.0, 0.3366], ["H", 0.1667, 0.1667, 0.3366], ["H", 0.3333, 0.5, 0.3366], ["H", 0.5, 0.8333, 0.3366], ["H", 0.6667, 0.6667, 0.3366], ["H", 0.6667, 0.1667, 0.3366], ["H", 0.8333, 0.5, 0.3366], ["H", 0.0, 0.8333, 0.3366], ["H", 1.0, 0.3333, 0.3366], ["Ga", 0.0045, 0.4952, 0.9965], ["Ga", 0.1588, 0.8269, 0.0011], ["Ga", 0.0003, 0.0025, 0.0064], ["Ga", 0.1647, 0.3287, 0.9997], ["Ga", 0.3308, 0.6732, 0.9999], ["Ga", 0.333, 0.1606, 0.9972], ["Ga", 0.4972, 0.497, 0.0008], ["Ga", 0.6562, 0.8234, 0.9997], ["Ga", 0.5078, 0.0021, 0.0004], ["Ga", 0.6578, 0.3273, 0.0003], ["Ga", 0.8281, 0.6654, 0.0011], ["Ga", 0.8304, 0.1703, 0.9998], ["N", 0.1606, 0.6616, 0.0138], ["N", 0.3327, 0.9931, 0.0121], ["N", 0.1696, 0.165, 0.0142], ["N", 0.3295, 0.5019, 0.0119], ["N", 0.4983, 0.8312, 0.0146], ["N", 0.4913, 0.3291, 0.0138], ["N", 0.6641, 0.6642, 0.0145], ["N", 0.8276, 0.9967, 0.0109], ["N", 0.6679, 0.1674, 0.0155], ["N", 0.8342, 0.4969, 0.0107], ["N", 0.9966, 0.8337, 0.0146], ["N", 0.9999, 0.3323, 0.0136], ["Ga", 0.1656, 0.6649, 0.0545], ["Ga", 0.3339, 0.9997, 0.0538], ["Ga", 0.1694, 0.1684, 0.0552], ["Ga", 0.3328, 0.5007, 0.0538], ["Ga", 0.4993, 0.833, 0.0549], ["Ga", 0.4986, 0.3324, 0.0544], ["Ga", 0.6662, 0.6663, 0.055], ["Ga", 0.8307, 0.9998, 0.0546], ["Ga", 0.6668, 0.1668, 0.0553], ["Ga", 0.8342, 0.4985, 0.0534], ["Ga", 0.9999, 0.8323, 0.0558], ["Ga", 0.0002, 0.3341, 0.0542], ["N", 0.0, 0.5, 0.0681], ["N", 0.1667, 0.8333, 0.0681], ["N", 0.0, 0.0, 0.0681], ["N", 0.1667, 0.3333, 0.0681], ["N", 0.3333, 0.6667, 0.0681], ["N", 0.3333, 0.1667, 0.0681], ["N", 0.5, 0.5, 0.0681], ["N", 0.6667, 0.8333, 0.0681], ["N", 0.5, 0.0, 0.0681], ["N", 0.6667, 0.3333, 0.0681], ["N", 0.8333, 0.6667, 0.0681], ["N", 0.8333, 0.1667, 0.0681], ["Ga", 0.0, 0.5, 0.1092], ["Ga", 0.1667, 0.8333, 0.1092], ["Ga", 0.0, 0.0, 0.1092], ["Ga", 0.1667, 0.3333, 0.1092], ["Ga", 0.3333, 0.6667, 0.1092], ["Ga", 0.3333, 0.1667, 0.1092], ["Ga", 0.5, 0.5, 0.1092], ["Ga", 0.6667, 0.8333, 0.1092], ["Ga", 0.5, 0.0, 0.1092], ["Ga", 0.6667, 0.3333, 0.1092], ["Ga", 0.8333, 0.6667, 0.1092], ["Ga", 0.8333, 0.1667, 0.1092], ["N", 0.1667, 0.6667, 0.1227], ["N", 0.3333, 1.0, 0.1227], ["N", 0.1667, 0.1667, 0.1227], ["N", 0.3333, 0.5, 0.1227], ["N", 0.5, 0.8333, 0.1227], ["N", 0.5, 0.3333, 0.1227], ["N", 0.6667, 0.6667, 0.1227], ["N", 0.8333, 1.0, 0.1227], ["N", 0.6667, 0.1667, 0.1227], ["N", 0.8333, 0.5, 0.1227], ["N", 0.0, 0.8333, 0.1227], ["N", 1.0, 0.3333, 0.1227], ["Ga", 0.1667, 0.6667, 0.1638], ["Ga", 0.3333, 1.0, 0.1638], ["Ga", 0.1667, 0.1667, 0.1638], ["Ga", 0.3333, 0.5, 0.1638], ["Ga", 0.5, 0.8333, 0.1638], ["Ga", 0.5, 0.3333, 0.1638], ["Ga", 0.6667, 0.6667, 0.1638], ["Ga", 0.8333, 1.0, 0.1638], ["Ga", 0.6667, 0.1667, 0.1638], ["Ga", 0.8333, 0.5, 0.1638], ["Ga", 0.0, 0.8333, 0.1638], ["Ga", 1.0, 0.3333, 0.1638], ["N", 0.0, 0.5, 0.1773], ["N", 0.1667, 0.8333, 0.1773], ["N", 0.0, 0.0, 0.1773], ["N", 0.1667, 0.3333, 0.1773], ["N", 0.3333, 0.6667, 0.1773], ["N", 0.3333, 0.1667, 0.1773], ["N", 0.5, 0.5, 0.1773], ["N", 0.6667, 0.8333, 0.1773], ["N", 0.5, 0.0, 0.1773], ["N", 0.6667, 0.3333, 0.1773], ["N", 0.8333, 0.6667, 0.1773], ["N", 0.8333, 0.1667, 0.1773], ["Ga", 0.0, 0.5, 0.2185], ["Ga", 0.1667, 0.8333, 0.2185], ["Ga", 0.0, 0.0, 0.2185], ["Ga", 0.1667, 0.3333, 0.2185], ["Ga", 0.3333, 0.6667, 0.2185], ["Ga", 0.3333, 0.1667, 0.2185], ["Ga", 0.5, 0.5, 0.2185], ["Ga", 0.6667, 0.8333, 0.2185], ["Ga", 0.5, 0.0, 0.2185], ["Ga", 0.6667, 0.3333, 0.2185], ["Ga", 0.8333, 0.6667, 0.2185], ["Ga", 0.8333, 0.1667, 0.2185], ["N", 0.1667, 0.6667, 0.2319], ["N", 0.3333, 1.0, 0.2319], ["N", 0.1667, 0.1667, 0.2319], ["N", 0.3333, 0.5, 0.2319], ["N", 0.5, 0.8333, 0.2319], ["N", 0.5, 0.3333, 0.2319], ["N", 0.6667, 0.6667, 0.2319], ["N", 0.8333, 1.0, 0.2319], ["N", 0.6667, 0.1667, 0.2319], ["N", 0.8333, 0.5, 0.2319], ["N", 0.0, 0.8333, 0.2319], ["N", 1.0, 0.3333, 0.2319], ["H", 0.3333, 1.0, 0.2534], ["H", 0.1667, 0.1667, 0.2534], ["H", 0.3333, 0.5, 0.2534], ["H", 0.5, 0.8333, 0.2534], ["H", 0.6667, 0.6667, 0.2534], ["H", 0.6667, 0.1667, 0.2534], ["H", 0.8333, 0.5, 0.2534], ["H", 0.0, 0.8333, 0.2534], ["H", 1.0, 0.3333, 0.2534], ["O", 0.3695, 0.1671, 0.7834], ["O", 0.5954, 0.7616, 0.9621], ["O", 0.0715, 0.3632, 0.72], ["O", 0.8338, 0.3428, 0.6788], ["Hf", 0.1732, 0.2406, 0.8825], ["O", 0.8955, 0.6247, 0.7962], ["Hf", 0.5072, 0.6198, 0.7662], ["Hf", 0.1574, 0.1516, 0.6488], ["O", 0.8279, 0.096, 0.7001], ["O", 0.5199, 0.6334, 0.921], ["O", 0.3337, 0.7205, 0.9079], ["O", 0.9882, 0.5729, 0.6253], ["O", 0.02, 0.1486, 0.9107], ["O", 0.4394, 0.4352, 0.7921], ["Hf", 0.566, 0.833, 0.8303], ["O", 0.9494, 0.6325, 0.9261], ["Hf", 0.2254, 0.1888, 0.7111], ["Hf", 0.8186, 0.5619, 0.7578], ["O", 0.3164, 0.1458, 0.6273], ["O", 0.6514, 0.5784, 0.7506], ["O", 0.5836, 0.6878, 0.8092], ["O", 0.5081, 0.6731, 0.6758], ["O", 0.2204, 0.2691, 0.7483], ["B", 0.0365, 0.6838, 0.8054], ["Hf", 0.1712, 0.6842, 0.9347], ["O", 0.0128, 0.1561, 0.8542], ["O", 0.0509, 0.6462, 0.8309], ["Hf", 0.8289, 0.0574, 0.8868], ["B", 0.8911, 0.03, 0.6871], ["Hf", 0.4806, 0.5065, 0.8319], ["O", 0.4438, 0.8776, 0.8079], ["O", 0.6127, 0.8267, 0.765], ["O", 0.6861, 0.3558, 0.6267], ["Hf", 0.3534, 0.0134, 0.6533], ["O", 0.1982, 0.3341, 0.6285], ["O", 0.2732, 0.1474, 0.8934], ["Hf", 0.4026, 0.7404, 0.7022], ["O", 0.8711, 0.7448, 0.8459], ["O", 0.2152, 0.8477, 0.6279], ["B", 0.8811, 0.8213, 0.866], ["Hf", 0.6817, 0.2037, 0.937], ["O", 0.843, 0.2145, 0.9618], ["O", 0.3268, 0.7369, 0.9627], ["O", 0.2242, 0.7225, 0.7291], ["O", 0.9728, 0.763, 0.7432], ["O", 0.6349, 0.4837, 0.8402], ["O", 0.2848, 0.103, 0.9611], ["O", 0.4174, 0.192, 0.7216], ["B", 0.1796, 0.4596, 0.7963], ["O", 0.8859, 0.8988, 0.8858], ["O", 0.5803, 0.002, 0.9652], ["O", 0.713, 0.3631, 0.774], ["O", 0.6417, 0.236, 0.7226], ["Hf", 0.8322, 0.2618, 0.7943], ["O", 0.2068, 0.3858, 0.8152], ["B", 0.846, 0.5124, 0.91], ["O", 0.4992, 0.0519, 0.9186], ["Hf", 0.8391, 0.5315, 0.8418], ["Hf", 0.7327, 0.9721, 0.7379], ["O", 0.1407, 0.7663, 0.7867], ["O", 0.294, 0.3331, 0.6798], ["O", 0.7509, 0.4016, 0.9238], ["Hf", 0.1533, 0.5224, 0.7445], ["O", 0.3538, 0.4105, 0.8669], ["O", 0.284, 0.5673, 0.781], ["O", 0.3748, 0.5972, 0.7324], ["Hf", 0.5342, 0.2018, 0.7619], ["O", 0.8379, 0.2242, 0.9069], ["O", 0.0477, 0.4168, 0.7838], ["O", 0.8041, 0.166, 0.7527], ["O", 0.8251, 0.6648, 0.6307], ["O", 0.8679, 0.5266, 0.8823], ["O", 0.1334, 0.99, 0.7347], ["O", 0.6756, 0.9355, 0.9119], ["O", 0.4136, 0.9701, 0.7632], ["O", 0.5098, 0.5105, 0.9626], ["O", 0.6053, 0.1059, 0.7908], ["O", 0.2298, 0.5701, 0.6791], ["Hf", 0.3738, 0.5739, 0.8928], ["O", 0.0964, 0.1077, 0.8116], ["B", 0.9222, 0.6312, 0.6418], ["O", 0.8328, 0.1829, 0.6281], ["O", 0.9022, 0.145, 0.81], ["B", 0.5471, 0.6297, 0.9494], ["B", 0.9881, 0.893, 0.7376], ["O", 0.0555, 0.493, 0.9566], ["Hf", 0.7067, 0.2237, 0.6489], ["O", 0.5247, 0.1601, 0.6784], ["B", 0.0043, 0.1372, 0.8247], ["Hf", 0.3376, 0.5005, 0.6544], ["Hf", 0.0171, 0.3019, 0.9357], ["B", 0.9433, 0.6917, 0.9516], ["O", 0.0364, 0.1076, 0.6861], ["O", 0.6693, 0.847, 0.626], ["O", 0.8203, 0.355, 0.8274], ["Hf", 0.3209, 0.0589, 0.9238], ["O", 0.5124, 0.5448, 0.6305], ["O", 0.7093, 0.9811, 0.8519], ["O", 0.2363, 0.0642, 0.6778], ["O", 0.1837, 0.4184, 0.905], ["O", 0.8148, 0.8952, 0.6777], ["O", 0.8895, 0.928, 0.7367], ["Hf", 0.8696, 0.2985, 0.716], ["B", 0.5276, 0.1975, 0.7057], ["Hf", 0.166, 0.6764, 0.6541], ["O", 0.3213, 0.8407, 0.6763], ["O", 0.0075, 0.0098, 0.6272], ["Hf", 0.512, 0.8621, 0.9347], ["O", 0.9388, 0.4886, 0.7384], ["O", 0.831, 0.6877, 0.9625], ["Hf", 0.2523, 0.2507, 0.7877], ["O", 0.4602, 0.6729, 0.856], ["O", 0.2829, 0.6222, 0.6273], ["O", 0.1318, 0.2789, 0.9631], ["O", 0.9843, 0.6712, 0.667], ["O", 0.2021, 0.8631, 0.9192], ["B", 0.4859, 0.976, 0.7881], ["O", 0.5212, 0.0477, 0.6292], ["Hf", 0.2035, 0.8596, 0.7515], ["O", 0.5923, 0.257, 0.966], ["O", 0.564, 0.9106, 0.7143], ["O", 0.0724, 0.7481, 0.9656], ["Hf", 0.6873, 0.7359, 0.6526]]}, "structure_after_r2scan": {"lattice_angstrom": [[9.567, 5.524, 0.0], [-9.567, 5.524, 0.0], [0.0, 0.0, 47.555]], "sites_fractional": [["Ga", 0.9974, 0.5091, 0.5888], ["Ga", 0.1734, 0.8395, 0.5901], ["Ga", 0.9986, 0.0022, 0.5893], ["Ga", 0.17, 0.3382, 0.5897], ["Ga", 0.3292, 0.6659, 0.59], ["Ga", 0.3333, 0.1694, 0.5891], ["Ga", 0.5031, 0.5074, 0.5919], ["Ga", 0.6675, 0.8404, 0.5884], ["Ga", 0.5053, 0.0092, 0.5912], ["Ga", 0.6676, 0.3382, 0.5899], ["Ga", 0.8331, 0.669, 0.5899], ["Ga", 0.8356, 0.1714, 0.5911], ["N", 0.1674, 0.6714, 0.5759], ["N", 0.3378, 0.0052, 0.5763], ["N", 0.1667, 0.1702, 0.5759], ["N", 0.337, 0.504, 0.5765], ["N", 0.4964, 0.8368, 0.5777], ["N", 0.5, 0.3394, 0.5776], ["N", 0.6688, 0.6714, 0.5768], ["N", 0.8348, 0.0061, 0.5759], ["N", 0.6694, 0.1719, 0.5762], ["N", 0.8309, 0.5043, 0.5754], ["N", 0.0026, 0.8348, 0.5775], ["N", 0.0034, 0.342, 0.5778], ["Ga", 0.167, 0.6675, 0.5353], ["Ga", 0.3344, 0.0006, 0.5355], ["Ga", 0.1668, 0.1672, 0.5353], ["Ga", 0.3342, 0.5004, 0.5357], ["Ga", 0.4988, 0.8341, 0.5359], ["Ga", 0.5001, 0.3346, 0.536], ["Ga", 0.6667, 0.6666, 0.5356], ["Ga", 0.8339, 0.0015, 0.5353], ["Ga", 0.667, 0.1671, 0.5357], ["Ga", 0.8327, 0.5004, 0.535], ["Ga", 0.0005, 0.8332, 0.5358], ["Ga", 0.0003, 0.3342, 0.536], ["N", 0.0, 0.5, 0.5219], ["N", 0.1667, 0.8333, 0.5219], ["N", 0.0, 0.0, 0.5219], ["N", 0.1667, 0.3333, 0.5219], ["N", 0.3333, 0.6667, 0.5219], ["N", 0.3333, 0.1667, 0.5219], ["N", 0.5, 0.5, 0.5219], ["N", 0.6667, 0.8333, 0.5219], ["N", 0.5, 0.0, 0.5219], ["N", 0.6667, 0.3333, 0.5219], ["N", 0.8333, 0.6667, 0.5219], ["N", 0.8333, 0.1667, 0.5219], ["Ga", 0.0, 0.5, 0.4808], ["Ga", 0.1667, 0.8333, 0.4808], ["Ga", 0.0, 0.0, 0.4808], ["Ga", 0.1667, 0.3333, 0.4808], ["Ga", 0.3333, 0.6667, 0.4808], ["Ga", 0.3333, 0.1667, 0.4808], ["Ga", 0.5, 0.5, 0.4808], ["Ga", 0.6667, 0.8333, 0.4808], ["Ga", 0.5, 0.0, 0.4808], ["Ga", 0.6667, 0.3333, 0.4808], ["Ga", 0.8333, 0.6667, 0.4808], ["Ga", 0.8333, 0.1667, 0.4808], ["N", 0.1667, 0.6667, 0.4673], ["N", 0.3333, 1.0, 0.4673], ["N", 0.1667, 0.1667, 0.4673], ["N", 0.3333, 0.5, 0.4673], ["N", 0.5, 0.8333, 0.4673], ["N", 0.5, 0.3333, 0.4673], ["N", 0.6667, 0.6667, 0.4673], ["N", 0.8333, 1.0, 0.4673], ["N", 0.6667, 0.1667, 0.4673], ["N", 0.8333, 0.5, 0.4673], ["N", 0.0, 0.8333, 0.4673], ["N", 1.0, 0.3333, 0.4673], ["Ga", 0.1667, 0.6667, 0.4262], ["Ga", 0.3333, 1.0, 0.4262], ["Ga", 0.1667, 0.1667, 0.4262], ["Ga", 0.3333, 0.5, 0.4262], ["Ga", 0.5, 0.8333, 0.4262], ["Ga", 0.5, 0.3333, 0.4262], ["Ga", 0.6667, 0.6667, 0.4262], ["Ga", 0.8333, 1.0, 0.4262], ["Ga", 0.6667, 0.1667, 0.4262], ["Ga", 0.8333, 0.5, 0.4262], ["Ga", 0.0, 0.8333, 0.4262], ["Ga", 1.0, 0.3333, 0.4262], ["N", 0.0, 0.5, 0.4127], ["N", 0.1667, 0.8333, 0.4127], ["N", 0.0, 0.0, 0.4127], ["N", 0.1667, 0.3333, 0.4127], ["N", 0.3333, 0.6667, 0.4127], ["N", 0.3333, 0.1667, 0.4127], ["N", 0.5, 0.5, 0.4127], ["N", 0.6667, 0.8333, 0.4127], ["N", 0.5, 0.0, 0.4127], ["N", 0.6667, 0.3333, 0.4127], ["N", 0.8333, 0.6667, 0.4127], ["N", 0.8333, 0.1667, 0.4127], ["Ga", 0.0, 0.5, 0.3715], ["Ga", 0.1667, 0.8333, 0.3715], ["Ga", 0.0, 0.0, 0.3715], ["Ga", 0.1667, 0.3333, 0.3715], ["Ga", 0.3333, 0.6667, 0.3715], ["Ga", 0.3333, 0.1667, 0.3715], ["Ga", 0.5, 0.5, 0.3715], ["Ga", 0.6667, 0.8333, 0.3715], ["Ga", 0.5, 0.0, 0.3715], ["Ga", 0.6667, 0.3333, 0.3715], ["Ga", 0.8333, 0.6667, 0.3715], ["Ga", 0.8333, 0.1667, 0.3715], ["N", 0.1667, 0.6667, 0.3581], ["N", 0.3333, 1.0, 0.3581], ["N", 0.1667, 0.1667, 0.3581], ["N", 0.3333, 0.5, 0.3581], ["N", 0.5, 0.8333, 0.3581], ["N", 0.5, 0.3333, 0.3581], ["N", 0.6667, 0.6667, 0.3581], ["N", 0.8333, 1.0, 0.3581], ["N", 0.6667, 0.1667, 0.3581], ["N", 0.8333, 0.5, 0.3581], ["N", 0.0, 0.8333, 0.3581], ["N", 1.0, 0.3333, 0.3581], ["H", 0.3333, 1.0, 0.3366], ["H", 0.1667, 0.1667, 0.3366], ["H", 0.3333, 0.5, 0.3366], ["H", 0.5, 0.8333, 0.3366], ["H", 0.6667, 0.6667, 0.3366], ["H", 0.6667, 0.1667, 0.3366], ["H", 0.8333, 0.5, 0.3366], ["H", 0.0, 0.8333, 0.3366], ["H", 1.0, 0.3333, 0.3366], ["Ga", 0.0058, 0.4942, 0.9963], ["Ga", 0.1599, 0.8258, 0.0007], ["Ga", 0.0015, 0.0012, 0.0057], ["Ga", 0.1655, 0.3274, 0.9999], ["Ga", 0.3316, 0.6716, 0.9995], ["Ga", 0.3324, 0.158, 0.9974], ["Ga", 0.498, 0.4955, 0.0003], ["Ga", 0.6562, 0.8215, 0.9992], ["Ga", 0.5084, 1.0, 0.9998], ["Ga", 0.6586, 0.3255, 0.9995], ["Ga", 0.829, 0.664, 0.0007], ["Ga", 0.8311, 0.1685, 0.9997], ["N", 0.1621, 0.6607, 0.0137], ["N", 0.3336, 0.9912, 0.0121], ["N", 0.1702, 0.1635, 0.0144], ["N", 0.3308, 0.5008, 0.0119], ["N", 0.4991, 0.8296, 0.0144], ["N", 0.4927, 0.3276, 0.0133], ["N", 0.6648, 0.6628, 0.0142], ["N", 0.8282, 0.9948, 0.0109], ["N", 0.6682, 0.1659, 0.0151], ["N", 0.8347, 0.4954, 0.0106], ["N", 0.9973, 0.8324, 0.0144], ["N", 0.0003, 0.3308, 0.0136], ["Ga", 0.1658, 0.6648, 0.0543], ["Ga", 0.3341, 0.9993, 0.0537], ["Ga", 0.1692, 0.1681, 0.0551], ["Ga", 0.3331, 0.5008, 0.0537], ["Ga", 0.4994, 0.8329, 0.0547], ["Ga", 0.4987, 0.3322, 0.0541], ["Ga", 0.6663, 0.6662, 0.0548], ["Ga", 0.8307, 0.9995, 0.0543], ["Ga", 0.6666, 0.1666, 0.0549], ["Ga", 0.8341, 0.4982, 0.0532], ["Ga", 0.9999, 0.8323, 0.0555], ["Ga", 0.0002, 0.334, 0.0541], ["N", 0.0, 0.5, 0.0681], ["N", 0.1667, 0.8333, 0.0681], ["N", 0.0, 0.0, 0.0681], ["N", 0.1667, 0.3333, 0.0681], ["N", 0.3333, 0.6667, 0.0681], ["N", 0.3333, 0.1667, 0.0681], ["N", 0.5, 0.5, 0.0681], ["N", 0.6667, 0.8333, 0.0681], ["N", 0.5, 0.0, 0.0681], ["N", 0.6667, 0.3333, 0.0681], ["N", 0.8333, 0.6667, 0.0681], ["N", 0.8333, 0.1667, 0.0681], ["Ga", 0.0, 0.5, 0.1092], ["Ga", 0.1667, 0.8333, 0.1092], ["Ga", 0.0, 0.0, 0.1092], ["Ga", 0.1667, 0.3333, 0.1092], ["Ga", 0.3333, 0.6667, 0.1092], ["Ga", 0.3333, 0.1667, 0.1092], ["Ga", 0.5, 0.5, 0.1092], ["Ga", 0.6667, 0.8333, 0.1092], ["Ga", 0.5, 0.0, 0.1092], ["Ga", 0.6667, 0.3333, 0.1092], ["Ga", 0.8333, 0.6667, 0.1092], ["Ga", 0.8333, 0.1667, 0.1092], ["N", 0.1667, 0.6667, 0.1227], ["N", 0.3333, 1.0, 0.1227], ["N", 0.1667, 0.1667, 0.1227], ["N", 0.3333, 0.5, 0.1227], ["N", 0.5, 0.8333, 0.1227], ["N", 0.5, 0.3333, 0.1227], ["N", 0.6667, 0.6667, 0.1227], ["N", 0.8333, 1.0, 0.1227], ["N", 0.6667, 0.1667, 0.1227], ["N", 0.8333, 0.5, 0.1227], ["N", 0.0, 0.8333, 0.1227], ["N", 1.0, 0.3333, 0.1227], ["Ga", 0.1667, 0.6667, 0.1638], ["Ga", 0.3333, 1.0, 0.1638], ["Ga", 0.1667, 0.1667, 0.1638], ["Ga", 0.3333, 0.5, 0.1638], ["Ga", 0.5, 0.8333, 0.1638], ["Ga", 0.5, 0.3333, 0.1638], ["Ga", 0.6667, 0.6667, 0.1638], ["Ga", 0.8333, 1.0, 0.1638], ["Ga", 0.6667, 0.1667, 0.1638], ["Ga", 0.8333, 0.5, 0.1638], ["Ga", 0.0, 0.8333, 0.1638], ["Ga", 1.0, 0.3333, 0.1638], ["N", 0.0, 0.5, 0.1773], ["N", 0.1667, 0.8333, 0.1773], ["N", 0.0, 0.0, 0.1773], ["N", 0.1667, 0.3333, 0.1773], ["N", 0.3333, 0.6667, 0.1773], ["N", 0.3333, 0.1667, 0.1773], ["N", 0.5, 0.5, 0.1773], ["N", 0.6667, 0.8333, 0.1773], ["N", 0.5, 0.0, 0.1773], ["N", 0.6667, 0.3333, 0.1773], ["N", 0.8333, 0.6667, 0.1773], ["N", 0.8333, 0.1667, 0.1773], ["Ga", 0.0, 0.5, 0.2185], ["Ga", 0.1667, 0.8333, 0.2185], ["Ga", 0.0, 0.0, 0.2185], ["Ga", 0.1667, 0.3333, 0.2185], ["Ga", 0.3333, 0.6667, 0.2185], ["Ga", 0.3333, 0.1667, 0.2185], ["Ga", 0.5, 0.5, 0.2185], ["Ga", 0.6667, 0.8333, 0.2185], ["Ga", 0.5, 0.0, 0.2185], ["Ga", 0.6667, 0.3333, 0.2185], ["Ga", 0.8333, 0.6667, 0.2185], ["Ga", 0.8333, 0.1667, 0.2185], ["N", 0.1667, 0.6667, 0.2319], ["N", 0.3333, 1.0, 0.2319], ["N", 0.1667, 0.1667, 0.2319], ["N", 0.3333, 0.5, 0.2319], ["N", 0.5, 0.8333, 0.2319], ["N", 0.5, 0.3333, 0.2319], ["N", 0.6667, 0.6667, 0.2319], ["N", 0.8333, 1.0, 0.2319], ["N", 0.6667, 0.1667, 0.2319], ["N", 0.8333, 0.5, 0.2319], ["N", 0.0, 0.8333, 0.2319], ["N", 1.0, 0.3333, 0.2319], ["H", 0.3333, 1.0, 0.2534], ["H", 0.1667, 0.1667, 0.2534], ["H", 0.3333, 0.5, 0.2534], ["H", 0.5, 0.8333, 0.2534], ["H", 0.6667, 0.6667, 0.2534], ["H", 0.6667, 0.1667, 0.2534], ["H", 0.8333, 0.5, 0.2534], ["H", 0.0, 0.8333, 0.2534], ["H", 1.0, 0.3333, 0.2534], ["O", 0.2901, 0.0649, 0.7764], ["O", 0.5955, 0.758, 0.9616], ["O", 0.0675, 0.3621, 0.7207], ["O", 0.8229, 0.3298, 0.6821], ["Hf", 0.1738, 0.2334, 0.8845], ["O", 0.886, 0.6308, 0.7966], ["Hf", 0.5199, 0.6417, 0.7618], ["Hf", 0.1542, 0.151, 0.649], ["O", 0.8212, 0.0827, 0.7046], ["O", 0.517, 0.6291, 0.9204], ["O", 0.3334, 0.7113, 0.9065], ["O", 0.9905, 0.5721, 0.6258], ["O", 0.0197, 0.1364, 0.9126], ["O", 0.4321, 0.3142, 0.7934], ["Hf", 0.6062, 0.8058, 0.8255], ["O", 0.9526, 0.63, 0.926], ["Hf", 0.2217, 0.1818, 0.711], ["Hf", 0.8168, 0.5601, 0.7585], ["O", 0.3157, 0.1456, 0.6278], ["O", 0.6467, 0.576, 0.7491], ["O", 0.5439, 0.613, 0.8028], ["O", 0.5067, 0.6731, 0.6757], ["O", 0.1931, 0.239, 0.7492], ["B", 0.025, 0.7067, 0.8079], ["Hf", 0.1727, 0.6771, 0.9338], ["O", 0.0149, 0.1532, 0.8559], ["O", 0.0274, 0.7041, 0.8357], ["Hf", 0.8328, 0.0444, 0.888], ["B", 0.8857, 0.0229, 0.6892], ["Hf", 0.4543, 0.4506, 0.8283], ["O", 0.4896, 0.8823, 0.8103], ["O", 0.6592, 0.8375, 0.7766], ["O", 0.6851, 0.354, 0.628], ["Hf", 0.355, 0.0153, 0.6543], ["O", 0.1976, 0.3336, 0.6286], ["O", 0.2807, 0.1463, 0.8946], ["Hf", 0.4026, 0.7378, 0.7032], ["O", 0.7793, 0.7323, 0.8419], ["O", 0.2174, 0.8496, 0.6287], ["B", 0.8402, 0.8097, 0.8633], ["Hf", 0.6881, 0.1988, 0.9359], ["O", 0.8453, 0.2079, 0.9616], ["O", 0.3282, 0.7293, 0.962], ["O", 0.2416, 0.7317, 0.7328], ["O", 0.9787, 0.756, 0.7452], ["O", 0.6123, 0.4426, 0.8404], ["O", 0.286, 0.0975, 0.9615], ["O", 0.4138, 0.1949, 0.7241], ["B", 0.1954, 0.4425, 0.794], ["O", 0.8949, 0.8857, 0.8843], ["O", 0.5778, 0.9958, 0.9647], ["O", 0.7093, 0.3667, 0.7759], ["O", 0.6306, 0.2227, 0.7283], ["Hf", 0.8331, 0.2742, 0.7966], ["O", 0.2283, 0.3641, 0.8113], ["B", 0.8408, 0.5184, 0.9096], ["O", 0.5058, 0.0468, 0.9178], ["Hf", 0.8208, 0.5417, 0.8416], ["Hf", 0.7531, 0.9726, 0.744], ["O", 0.1366, 0.7608, 0.7896], ["O", 0.2895, 0.3305, 0.6803], ["O", 0.761, 0.3966, 0.922], ["Hf", 0.1567, 0.5223, 0.745], ["O", 0.345, 0.3964, 0.8659], ["O", 0.2979, 0.5545, 0.7794], ["O", 0.3663, 0.5815, 0.7304], ["Hf", 0.5156, 0.2059, 0.7684], ["O", 0.8426, 0.2164, 0.9063], ["O", 0.0623, 0.4088, 0.7846], ["O", 0.8087, 0.1659, 0.7567], ["O", 0.8268, 0.6639, 0.6311], ["O", 0.8394, 0.5505, 0.8825], ["O", 0.1335, 0.9723, 0.7297], ["O", 0.6811, 0.9284, 0.9133], ["O", 0.4394, 0.9679, 0.7669], ["O", 0.5111, 0.5077, 0.962], ["O", 0.6037, 0.1257, 0.7969], ["O", 0.2297, 0.5707, 0.6801], ["Hf", 0.3804, 0.5718, 0.8898], ["O", 0.056, 0.0759, 0.8118], ["B", 0.9232, 0.6292, 0.6422], ["O", 0.8313, 0.185, 0.6289], ["O", 0.891, 0.1535, 0.8148], ["B", 0.5468, 0.6268, 0.9487], ["B", 0.9944, 0.8813, 0.7362], ["O", 0.0558, 0.4883, 0.9568], ["Hf", 0.7039, 0.2212, 0.6502], ["O", 0.5236, 0.1532, 0.6823], ["B", 0.9863, 0.1264, 0.8271], ["Hf", 0.3363, 0.4992, 0.6551], ["Hf", 0.0216, 0.2979, 0.9358], ["B", 0.9475, 0.69, 0.9515], ["O", 0.0302, 0.1049, 0.6863], ["O", 0.6717, 0.8464, 0.6265], ["O", 0.8504, 0.3908, 0.8282], ["Hf", 0.3295, 0.0572, 0.9244], ["O", 0.5115, 0.5433, 0.6309], ["O", 0.7236, 0.9479, 0.8525], ["O", 0.2353, 0.0645, 0.6777], ["O", 0.1882, 0.4135, 0.905], ["O", 0.8106, 0.891, 0.6785], ["O", 0.8967, 0.9196, 0.7374], ["Hf", 0.8642, 0.2912, 0.7193], ["B", 0.5235, 0.1915, 0.7098], ["Hf", 0.1684, 0.6778, 0.6548], ["O", 0.3297, 0.8435, 0.677], ["O", 0.0065, 0.0092, 0.6272], ["Hf", 0.509, 0.8562, 0.9337], ["O", 0.9365, 0.4823, 0.7413], ["O", 0.8341, 0.6854, 0.9621], ["Hf", 0.2178, 0.1913, 0.7868], ["O", 0.4749, 0.6582, 0.8527], ["O", 0.2817, 0.6212, 0.6278], ["O", 0.1359, 0.2773, 0.9635], ["O", 0.984, 0.6677, 0.6677], ["O", 0.2132, 0.8615, 0.9205], ["B", 0.509, 0.9834, 0.7922], ["O", 0.5226, 0.0498, 0.6302], ["Hf", 0.217, 0.8725, 0.7565], ["O", 0.5997, 0.2564, 0.9647], ["O", 0.5726, 0.8549, 0.7252], ["O", 0.0758, 0.744, 0.9655], ["Hf", 0.6862, 0.7332, 0.653]]}, "definitions": "The barrier for holes is the channel's valence edge less the insulator's, and that for electrons is the insulator's conduction edge less the channel's. By our own rule, the glass's valence edge passes over one filled level for every 20 anions, which in oxides usually puts it 0.2 to 0.7 eV under the highest, and with nitrogen can put it further. Its conduction edge passes over up to as many empty levels that are spread over fewer than ten atoms.", "run_times": ["r²SCAN and HSE06 on the channel's crystal (4 atoms): 11 s on 16 vCPUs (Intel Xeon).", "melt, quench and vibrations of the glass with PET-MAD, 6 runs (114 atoms): 2,538 to 2,713 s each on 4 vCPUs (AMD EPYC).", "r²SCAN relaxation of the glass in the DFT code, 6 runs (114 atoms): 170 to 969 s each on 16 vCPUs (AMD EPYC, Intel Xeon).", "levels of the glass in the DFT code, once with HSE06 and twice with dielectric-dependent PBE0, 6 runs (114 atoms): 505 to 909 s each on 16 vCPUs (AMD EPYC, Intel Xeon).", "melt and quench of the insulator on the channel with PET-MAD, 10 runs (291 atoms): 1,188 to 1,873 s each on 16 vCPUs (AMD EPYC).", "r²SCAN relaxation of the stack in the DFT code, 10 runs (381 atoms): 717 to 1,431 s each on 16 vCPUs (Intel Xeon)."]}